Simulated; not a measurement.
{"film": "amorphous Ga–Zn oxide (Ga:Zn = 1:1)", "defect": "one added H", "method": "Plane-wave PAW DFT in VASP 6.6.1, with the potentials In_d, Ga_d_GW, Zn, O and H, at 450 eV, in a periodic amorphous cell of about 72 metal atoms, made self-consistent at the one k-point (¼, ¼, ¼). Each run begins with a rough one in PBEsol, which in a charged cell gives a BRMIX warning, as it starts from neutral atoms. Every run is a single point at a structure that r²SCAN relaxed in our DFT code, in a cell that a learned potential had quenched. A defect's structure is a minimum from a search about one site. It needn't be the lowest there, nor its charge the stable one. The cell has one defect for about 100 O, and a uniform background cancels any charge. Its O are matched to the perfect film's by the least movement, which also names any vacant site, and a distance from the defect is from the nearest of that site and its H. r²SCAN and LAK are meta-GGAs, and HSE06 is a screened hybrid. A quadrupole coupling, as NMR sees it, is C_Q = eQV_zz/h, where V_zz is the largest principal value in size of the electric field gradient at the nucleus, with the atoms at rest and no spin. η is that tensor's asymmetry, from 0 to 1, and near 1 the sign of C_Q means little. Q is 2.85783 for ²H, −25.58 for ¹⁷O, 772 for ¹¹⁵In, 107 for ⁷¹Ga and 122 for ⁶⁷Zn, in mb (Pyykkö, Mol. Phys. 116, 1328, 2018), the last good to 8%. The cores are frozen, so their polarisation is left out. The atoms described are any H, any hydroxyl's O, the nearest metal to any H on metal and, where electrons are trapped, the nearby metal or pair of metals whose spheres gain most s electrons in r²SCAN. Beside an H, those must also match the metals that hold the electrons in our DFT code. If that leaves no O or no metal, the most changed one is added, which is that within 4 Å whose 1s level the defect moves most, up or down. In, Ga and Zn count as bonded to O within 2.65, 2.35 and 2.5 Å, and to H within 2.45, 2.2 and 2.25, and H to O within 1.3.", "film's_making": "The film is modelled by 8 cubic, periodic and stoichiometric cells of 162 atoms, with no surface and no hydrogen of their own. A learned potential cooled each from a melt, at 10 K/ps from 1,900 to 700 K, at no pressure. r²SCAN relaxed the cells to zero pressure, though a cube keeps a shear stress of about 1 GPa, and aged them: it put a vacancy (neutral, and +2) or a proton at each O, or a hydride beside each metal atom, relaxed, undid that and relaxed again, and kept any form that was over 0.04 eV lower with no O–O or metal–metal bond. A wider search can still find lower ones. A sputtered or ALD film isn't made so, and its structure may differ.", "known_errors": "Against PySCF's r²SCAN with all electrons in 11 small molecules, the gradients at In, Ga and Zn were on average 10 to 12% too small with the usual potentials, and 2 to 4% with semicore ones, which free the next s and p shells. With either they were about 4% too small at O, and 3% too large at H. In four cells of amorphous InGaZnO₄, semicore potentials raised In's by 10%, Ga's by 9% and Zn's by 4%. No value here is corrected for that. In five defects' cells with the usual potentials, a cutoff of 600 eV or four k-points moved an element's in r²SCAN by under 1% on average. No larger cell was tried, and no second code has repeated a film.", "lab_check": "Against seven measured couplings of Zn, Ga and O in crystalline oxides and hydroxides, r²SCAN's median miss was 20%, which misses our bar of 15%, LAK's 20% and HSE06's 18%. r²SCAN's were 20 to 26% too small at three Ga, 43% at the one Zn, and up to 17% too large at three O. With semicore potentials, which we tried afterwards, its median miss was 18%. We found none at In or H, or in a film.", "series": "Quadrupole couplings: added H atoms in amorphous Ga–Zn oxide (Ga:Zn = 1:1)", "cell": {"name": "cell 5, site 79", "atoms_with_no_defect": "Ga36 Zn36 O90", "side_Å": 12.7, "film's_density_g/cm³": 5.17}, "charge": "−1", "hydrogen_is": "H on metal", "atoms_within_4_Å_of_the_defect_or_described_below,_by_their_numbers_in_this_cell,_xyz_in_Å": "H 162: 0.00 0.00 0.00; Zn 64: 0.27 1.09 1.16; Zn 57: 0.81 -1.04 -1.06; O 84: -2.49 -0.38 0.13; O 79: -0.09 1.69 -1.97; O 87: 1.91 0.12 1.97; O 149: 0.13 -2.80 -0.61; O 72: -0.55 -1.39 2.45; O 114: 2.72 -0.67 -0.96; O 94: 0.89 2.81 0.44; O 82: 0.25 -0.97 -2.97; Ga 16: -2.31 -1.15 1.82; Ga 32: -1.95 1.78 -1.82; O 146: -0.55 2.03 2.70; Ga 9: 1.08 -1.03 3.15; Ga 15: 0.68 0.74 -3.41; O 145: -2.53 2.48 -0.24; Ga 20: -1.64 -3.26 -0.61; Ga 10: 0.91 3.33 -1.71; Ga 22: -3.56 -1.02 -1.21; Zn 67: -3.65 1.18 0.67; O 147: -2.31 -2.99 1.11; Zn 41: 3.49 1.01 -1.62; O 86: -3.17 0.43 -2.37; O 143: -2.55 -2.37 -1.96", "about_this_form": ["This form came from a search for H on metal, which usually isn't the lowest at this charge: in r²SCAN a hydroxyl beside a metal–metal bond is often lower.", "The film doesn't go back once this defect is undone, so its changes include a lasting rearrangement."], "nuclei": [{"nucleus": "²H of atom 162", "is": "an H on metal", "neighbours_(and_how_many_O_each_metal_has)": "Zn at 1.62 Å (3 O), Zn at 1.69 Å (3 O); nearest O at 2.52 and 2.60 Å", "C_Q_MHz": {"r²SCAN": 0.087, "LAK": 0.089, "HSE06": 0.09}, "η": {"r²SCAN": 0.14, "LAK": 0.13, "HSE06": 0.14}}, {"nucleus": "¹⁷O of atom 147", "is": "the most changed O within 4 Å", "neighbours_(and_how_many_O_each_metal_has)": "Ga at 1.86 Å (4 O), Ga at 1.98 Å (5 O), Zn at 2.01 Å (4 O), Zn at 2.18 Å (5 O)", "from_the_defect_Å": 3.94, "in_the_perfect_film": "Ga at 1.90 Å (4 O), Ga at 2.00 Å (5 O), Zn at 2.05 Å (4 O), Zn at 2.06 Å (4 O)", "moved_from_there_Å": 0.29, "in_the_perfect_film_in_r²SCAN": {"C_Q_MHz": -2.43, "η": 0.54}, "C_Q_MHz": {"r²SCAN": 3.06, "LAK": 2.85, "HSE06": 3.18}, "η": {"r²SCAN": 0.89, "LAK": 0.93, "HSE06": 0.89}}, {"nucleus": "⁶⁷Zn of atom 64", "is": "the nearest metal to an H on metal", "neighbours": "O at 1.97, 1.98 and 2.06 Å; H at 1.62 Å; nearest metal Ga at 3.02 Å", "from_the_defect_Å": 1.62, "in_the_perfect_film": "O at 1.95, 1.98, 1.99 and 2.01 Å; nearest metal Ga at 2.85 Å", "moved_from_there_Å": 0.4, "in_the_perfect_film_in_r²SCAN": {"C_Q_MHz": 32.4, "η": 0.44}, "C_Q_MHz": {"r²SCAN": -22.5, "LAK": -23.0, "HSE06": -23.7}, "η": {"r²SCAN": 0.66, "LAK": 0.66, "HSE06": 0.62}}], "other_atoms_within_4_Å": {"columns": "the atom (and its neighbours), its distance from the defect in Å, C_Q in MHz in the perfect film in r²SCAN, the same here in r²SCAN, LAK and HSE06, and η here in r²SCAN", "rows": ["Zn 57 (3 O and 1 H, was 4 O) 1.69 13.4 10.6 10.8 10.8 0.68", "O 84 (Ga2Zn) 2.52 -2.99 -3.84 -3.66 -3.98 0.26", "O 79 (Ga3) 2.60 5.87 6.16 5.95 6.25 0.33", "O 87 (Ga2Zn) 2.74 4.59 5.35 5.06 5.50 0.50", "O 149 (Ga2Zn) 2.86 5.30 5.77 5.34 5.98 0.33", "O 72 (Ga2Zn) 2.87 5.06 5.07 4.80 5.19 0.89", "O 114 (GaZn2) 2.97 5.03 5.44 5.07 5.59 0.40", "O 94 (Ga2Zn2) 2.98 2.60 -2.47 -2.40 -2.54 0.56", "O 82 (GaZn2) 3.14 5.27 4.97 4.53 5.18 0.62", "Ga 16 (5 O) 3.16 -15.0 20.9 20.9 21.5 0.66", "Ga 32 (4 O) 3.21 10.9 13.9 13.9 14.3 0.54", "O 146 (GaZn2) 3.42 4.70 5.85 5.49 6.01 0.16", "Ga 9 (4 O, was 5 O) 3.49 -17.2 11.8 11.8 12.3 0.58", "Ga 15 (4 O) 3.55 -9.1 -11.4 -11.4 -12.0 0.58", "O 145 (Ga2Zn) 3.55 4.75 4.69 4.34 4.91 0.87", "Ga 20 (4 O) 3.70 -8.0 5.8 5.8 5.9 0.77", "Ga 10 (5 O) 3.85 12.6 10.5 10.6 10.9 0.57", "Ga 22 (4 O) 3.89 16.9 15.5 15.5 16.3 0.70", "Zn 67 (4 O) 3.90 26.1 25.2 25.5 25.3 0.32", "Zn 41 (5 O, was 4 O) 3.97 -22.7 -20.8 -21.2 -21.7 0.87", "O 86 (Ga3) 3.98 5.17 5.33 4.95 5.55 0.32", "O 143 (Ga2Zn) 4.00 4.33 3.92 3.67 4.09 0.57"]}, "run_times": ["r²SCAN ground state, with core levels and field gradients, in VASP, 2 runs (162 to 163 atoms): 593 to 818 s each on 16 vCPUs (AMD EPYC).", "LAK ground state, with core levels and field gradients, in VASP (163 atoms): 668 s on 16 vCPUs (Intel Xeon).", "HSE06 ground state, with core levels and field gradients, in VASP (163 atoms): 2,606 s on 16 vCPUs (AMD EPYC)."]}